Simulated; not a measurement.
{"formula": "V6PtSn", "space_group": "Pm-3", "property": "orbital make-up of the electronic states", "method": {"name": "r²SCAN, with Löwdin's projections of the states", "program": "our DFT code", "known_error": "In our tests on 61 crystals, our DFT code and VASP agreed within 0.05 eV on a centre and 1 point on a share nine times in ten, but another choice of orbitals often changes a share by 10 to 60% of itself, and typically moves a centre by 0.1 eV, or by 0.3 for an early metal's d and 0.7 for a metal's p."}, "notes": ["Our DFT code projects the states on free atoms' orbitals, made orthogonal by Löwdin's method, and our own script averages over energy, so counts and shares are approximate.", "A shell's centre is the mean energy of the middle 80% of its filled states, over all its element's atoms, and its marks are the means around their 10% and 90% points. Its count includes its share of the bonds, so a formally empty shell has one too.", "Energies are from the Fermi level, and states are counted down to −12 eV, or −17 for V 3d, Sn 5s and Sn 5p. A shell may have gaps between its marks, so its centre is a mean and needn't be a level. Weight in a distant band can pull a mark far out, and the centre too.", "Densities of states are of both spins, and are converged to about 5%, except beside narrow peaks and in dips. Those at the Fermi level are averaged over about 0.1 eV, so beside a steep edge they take in its tail.", "The rest of the states lies in shells that aren't named, such as most elements' outer s, or in no orbital, as between the atoms. Most metals' empty p shells aren't projected on, so their neighbours' counts and shares take in part of that weight.", "These states are calculated without spin–orbit coupling, which would split Pt 5d and Sn 5p."], "caution": "The crystal's structure or ground state is in some doubt; see the notes after the results.", "values": {"filled_shells": {"V 3d": {"electrons_per_atom": 4.0, "centre_eV": -1.66, "lower_mark_eV": -4.2, "upper_mark_eV": -0.4}, "Pt 5d": {"electrons_per_atom": 8.7, "centre_eV": -4.55, "lower_mark_eV": -5.1, "upper_mark_eV": -2.7}, "Sn 5s": {"electrons_per_atom": 1.3, "centre_eV": -8.9, "lower_mark_eV": -9.7, "upper_mark_eV": -5.1}, "Sn 5p": {"electrons_per_atom": 3.2, "centre_eV": -3.76, "lower_mark_eV": -5.6, "upper_mark_eV": -1.6}}, "states_at_the_fermi_level_per_eV_per_atom": 1.03, "mean_states_per_eV_per_atom_in_ranges_from_the_fermi_level": {"−1.5 to 0 eV": 1.19, "−0.3 to 0 eV": 0.91, "0 to 0.3 eV": 1.26, "0 to 1.5 eV": 0.98}, "shares_at_the_fermi_level_percent": {"V 3d": 84, "Pt 5d": 5, "Sn 5p": 2, "the rest": 8}, "states_at_the_fermi_level_per_eV_per_atom_of_its_element": {"V 3d": 1.15, "Pt 5d": 0.44, "Sn 5s": 0.02, "Sn 5p": 0.18}}, "structure": {"cell": {"a": 4.888}, "sites": [["V", "6f", 0.2411, 0, 0.5], ["Pt", "1a", 0, 0, 0], ["Sn", "1b", 0.5, 0.5, 0.5]], "relaxed_in": "r²SCAN", "starting_structure": "a calculated one from the Open Quantum Materials Database"}, "ground_state": {"method": "r²SCAN", "program": "our DFT code", "energy_above_hull_meV_per_atom": 65, "magnetic_order": "antiferromagnetic"}, "notes_on_the_results": {"notes": ["Within 1.5 eV of the Fermi level the density of states, per eV and atom and averaged over about 0.1 eV, is highest (1.97) at −1.45 eV. It stays above half of that from −1.83 to −0.78 eV, which reaches beyond those 1.5 eV. Within 1.5 eV of the Fermi level it is lowest (0.53) at +0.75 eV.", "The remaining notes are on the crystal's structure and ground state.", "DFT often gives a metal weak moments that the real one lacks, so this one's may not be real.", "In its magnetic order, a distortion strains the crystal by up to 0.8% and shifts atoms by up to 0.02 Å, which is averaged out in the structure that is given."]}, "run_times": {"this_property": ["Our DFT code, r²SCAN single point with density of states (8 atoms, 7×7×7 k-mesh, 14×14×14 k-mesh for the density of states, spin-polarised): 79 s on 16 vCPUs (AMD EPYC)."]}}